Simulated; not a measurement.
{"property": "capture of carriers at a defect's level", "host": "Hf₀.₅Zr₀.₅O₂ in hafnia's polar orthorhombic form, with Hf and Zr in alternate (001) planes", "formula": "HfZrO4", "space_group": "Pc", "defect": "Al on a site of Hf next to Si on a site of Hf", "symbol": "Al_Hf–Si_Hf", "level": "(+1/0)", "method": "Every value is calculated by DFT, and not measured, in our plane-wave PAW DFT code. Each is under its method's name: the screened hybrid HSE06; DD-r²SCAN, which is r²SCAN with a share of 1/ε∞ = 0.205 of unscreened exact exchange; the middle-range hybrid HISS; or plain r²SCAN, whose gap is too narrow. The cell has 144 sites, on r²SCAN's lattice, with one mean-value k-point and smooth cutoffs centred on 510 eV (HSE06 and HISS) and 540 eV (DD-r²SCAN and r²SCAN). Each charge's start came from a search of many sites, shapes and spins in r²SCAN and HSE06, on an earlier build. HSE06 relaxed those starts. To find two states that a downhill path joins, one charge's structure is then given the other charge and relaxed. Each method relaxed both states at those spins, and followed each along the line through the minima, with closed shells kept unpolarised. Lower electronic states were searched for at both minima's structures, and not at the other points. The points take a looser SCF tolerance than the default, which moved a test's energy by under 0.2 meV. Where the carrier leaves its orbital on the defect, the difference of the two curves is extended as a straight line. Levels have Kumagai and Oba's correction (Phys. Rev. B 89, 195205), and count from that method's own band edges. The ions beyond the cell are added, as a second vibration that a point charge displaces, to the relaxation energies, Huang–Rhys factors, light, barriers and cross-sections. Cross-sections follow Alkauskas, Yan and Van de Walle (Phys. Rev. B 90, 075202), on each method's anharmonic curves. All take HSE06's electron–phonon coupling with the bands within 26 meV of the edge, uncorrected for the cell's charge, and a point charge's Sommerfeld factor at HSE06's harmonic mean mass. That analysis is by our own code. There is no spin–orbit coupling, dispersion term, vibrational entropy or narrowing of the gap by vibrations.", "lab_check": {"result": "This kind missed most of the marks that were set before it was compared with measurements. Only its levels passed. The figures are HSE06's, mostly for Si, Ge and GaN, and no gate oxide or silicon nitride was checked.", "levels": "Passed in HSE06 and DD-r²SCAN, and missed in the other two. 55 of 57 were found, and missed by 0.13 eV on average (10% of the gap), and by up to 0.67. DD-r²SCAN's missed by 0.13, HISS's by 0.18 and r²SCAN's by 0.28. Differences within a host missed by 0.14 eV, which is 90% of their mean size, though those over 0.2 eV had the right sign in 93% of pairs. The only three in oxides (Ga₂O₃ and ZnO) were all about 0.4 eV too shallow (34 to 71% of their depth). HSE06's gaps of GaN and AlN are 8% too narrow, and the other hybrids' 5 to 16% too wide. Oxides' gaps may be further off.", "relaxation_energies": "Missed. 20 were too large by 0.17 eV on average (53% of the measured mean), as an offset and not a factor, and the other hybrids' were larger still. In GaN about 0.07 eV of that comes from how the measured ones are defined. Changes within a host were good to 28%, and those over 0.1 eV had the right sign in 96% of pairs. Ten phonon energies were 37% too low, largely as they leave out the ions beyond the cell.", "light": "Missed. All 16 energies were too low, by 0.45 eV on average (17%; DD-r²SCAN's missed by 12% and HISS's by 11%) and by up to 1.3 in ZnO, though changes over 0.2 eV within a host all had the right sign. Ten widths in GaN were within 11% on average, but their order was unreliable.", "cross_sections": "Missed badly. 30 of 44 got a value. The 16 that release under three times their relaxation energy were off by a median factor of 10, and by up to 10⁵. The other 14 were off by a median factor of about 6,000, and by up to 10¹⁰ or more, nearly all too low, as were all 7 at attractive centres.", "barriers": "Missed. The cross-sections' own had a value for only 11, which missed by 0.02 eV on average, or as much as their size. Of the 16 classical barriers on the curves, 8 were under 0.1 eV, and the rest were 0.12 to 2.3 eV. So a high barrier or a small cross-section here doesn't show that the real capture is slow."}, "known_error": "A random sample, of 69 levels of 25 defects, was repeated in HSE06 in a cell about twice as large, at one k-point. In gaps over 2 eV the levels moved by 0.3% of the gap on average, the relaxation energies by 1.5% of their mean and the barriers by 5% of theirs. In narrower gaps those were 1.3%, 7% and 27%, the last mostly in a few cases. Cross-sections typically moved under twofold, but at worst by over 10⁵ (in Ge). By the later, fuller set of those repeats, about one in nine distances between the minima, and one in seven Huang–Rhys factors, moved by 10% or more. Searching 26 crossings in all coordinates changed their barriers by about 20% of their mean, and lowered 5 by over 0.1 eV. In a small cell, VASP's HSE06 repeated 172 sums of the two relaxation energies to 0.3% of their mean in the wider gaps, and to 0.5% in the narrower. In one more it ended in another electronic state, and was 55% higher. A barrier that rests on an extended curve is rough. Searching 61 defects again, with three times the random moves, found a lower state at 7 of their 183 stable charges (4%).", "definitions": "Q is the mass-weighted distance along the straight line from the higher charge's minimum (x = 0) to the lower's (x = 1). A charge's relaxation energy is its energy at the other's structure above its own minimum. Its phonon energy is from the cell's curvature along Q about that minimum, and its Huang–Rhys factor counts the phonons in its relaxation. A barrier on the curves is the least classical energy at which the two states meet, with the carrier at its band's edge. Tunnelling or a crossing off the line can make a real activation energy far lower, and a repulsive centre's field adds to it. Marcus's is (released − λ)²/4λ, for the mean relaxation energy λ, where the two are within twofold. A capture is inverted if it releases more than the final charge's relaxation energy. Light's energies are vertical ones, between the level and that band's edge. They're given where they lie in the gap and both charges keep the carrier on the defect, and don't show that it glows. A width is at half height, for a Gaussian. It takes one vibration along the line for all those in the cell, and so is narrower than they would give wherever soft and stiff ones both take part. A cross-section is for direct capture by many phonons alone, into one final structure, and is the coefficient over √(3kT/m), with the density-of-states mass. It leaves out capture through excited or hydrogen-like states, other vibrations, Auger capture and light, so a real one can be far larger. The carrier is taken to be in its band, though many oxides trap holes by themselves. A host's atom between the sites, with an empty site beside it, has sometimes just swung aside by about 1 Å, with its bonds whole. A small v is a vacancy.", "notes_with_values_in_HSE06_unless_they_name_another_method": ["In this host HSE06 traps a hole with no defect, about 0.35 eV from its band's edge. So a defect binds one only by as much as its level is deeper than that.", "Some of these results are doubtful; see the notes after them."], "band_gap_eV": {"HSE06": 5.62, "DD-r²SCAN": 6.33, "HISS": 6.49, "r²SCAN": 4.47}, "level_above_valence_band_eV": {"HSE06": 0.64, "DD-r²SCAN": 0.98, "HISS": 1.03, "r²SCAN": 0.03}, "distance_between_the_minima_u½Å": {"HSE06": 3.02, "DD-r²SCAN": 2.95, "HISS": 2.96, "r²SCAN": 2.51}, "longest_move_of_an_atom_Å": {"HSE06": 0.26, "DD-r²SCAN": 0.26, "HISS": 0.26, "r²SCAN": 0.19}, "part_of_each_relaxation_energy_from_ions_beyond_the_cell_eV": 0.29, "states": [{"charge": 1, "net_spin_μB": 2, "structure_in_HSE06": "One Al lies 0.37 Å from a 7-fold site of Hf, with 6 O at 1.83 to 2.10 Å. One Si lies 0.42 Å from a 7-fold site of Hf, with 4 O at 1.65 to 1.69 Å. Those two atoms are 4.06 Å apart.", "relaxation_is_a_rough_one_from_an_extended_curve_in": "HSE06, DD-r²SCAN, HISS and r²SCAN", "relaxation_energy_eV": {"HSE06": 1.08, "DD-r²SCAN": 1.15, "HISS": 1.3, "r²SCAN": 0.94}, "phonon_energy_meV": {"HSE06": 30, "DD-r²SCAN": 31, "HISS": 32, "r²SCAN": 25}, "Huang_Rhys_factor": {"HSE06": 30.0, "DD-r²SCAN": 32.0, "HISS": 35.0, "r²SCAN": 29.0}}, {"charge": 0, "net_spin_μB": 1, "structure_in_HSE06": "One Si lies on a 7-fold site of Hf, with 4 O at 1.66 to 1.70 Å. Those two atoms are 4.04 Å apart.", "relaxation_energy_eV": {"HSE06": 1.6, "DD-r²SCAN": 1.59, "HISS": 1.59, "r²SCAN": 1.16}, "phonon_energy_meV": {"HSE06": 35, "DD-r²SCAN": 36, "HISS": 36, "r²SCAN": 35}, "Huang_Rhys_factor": {"HSE06": 41.0, "DD-r²SCAN": 40.0, "HISS": 40.0, "r²SCAN": 29.0}}], "electron_capture": {"reaction": "Al_Hf–Si_Hf(+1) + e⁻ → Al_Hf–Si_Hf(0)", "centre": "attractive", "energy_released_eV": {"HSE06": 4.98, "DD-r²SCAN": 5.35, "HISS": 5.46, "r²SCAN": 4.44}, "barrier_rests_on_an_extended_curve_in": "HSE06, DD-r²SCAN, HISS and r²SCAN", "Marcus's_barrier_eV": {"HSE06": 2.48, "DD-r²SCAN": "over 2.5", "HISS": "over 2.5", "r²SCAN": "over 2.5"}, "emitted_light_eV": {"HSE06": 3.39, "DD-r²SCAN": 3.76, "HISS": 3.87, "r²SCAN": 3.29}, "its_width_at_0_K_eV": {"HSE06": 0.65, "DD-r²SCAN": 0.65, "HISS": 0.64, "r²SCAN": 0.58}, "doubts_on_the_cross_section": "In HSE06 the capture releases over three times its relaxation energy, where one vibration gives far too little, and other routes usually take over. The coupling along the line is very weak, as it is where symmetry forbids it, so other vibrations, or a band just past the edge, may carry the capture. An attractive centre often captures much faster through its hydrogen-like states.", "direct_multiphonon_cross_section_at_300_K_cm²": {"HSE06": "under 1e-24", "DD-r²SCAN": "under 1e-24", "HISS": "under 1e-24", "r²SCAN": "under 1e-24"}, "in_HSE06": {"coupling_eV_per_u½Å": 0.0008, "coupling_taken_at": "Al_Hf–Si_Hf(+1)", "Sommerfeld_factor_at_300_K": 9.2}}, "hole_capture": {"reaction": "Al_Hf–Si_Hf(0) + h⁺ → Al_Hf–Si_Hf(+1)", "centre": "neutral", "energy_released_eV": {"HSE06": 0.64, "DD-r²SCAN": 0.98, "HISS": 1.03, "r²SCAN": 0.03}, "barrier_rests_on_an_extended_curve_in": "HSE06, DD-r²SCAN, HISS and r²SCAN", "barrier_on_the_curves_eV": {"HSE06": 0.06, "DD-r²SCAN": 0.01, "HISS": 0.02}, "Marcus's_barrier_eV": {"HSE06": 0.09, "DD-r²SCAN": 0.03, "HISS": 0.03, "r²SCAN": 0.25}, "absorbed_light_that_frees_the_carrier_eV": {"HSE06": 2.23, "DD-r²SCAN": 2.57, "HISS": 2.62, "r²SCAN": 1.18}, "direct_multiphonon_cross_section_at_300_K_cm²": {"HSE06": 7e-16, "DD-r²SCAN": 3.9e-15, "HISS": 2.5e-15, "r²SCAN": 4.3e-19}, "its_range_among_the_hybrids_in_decades": 0.7, "in_HSE06": {"coupling_eV_per_u½Å": 0.013, "coupling_taken_at": "Al_Hf–Si_Hf(+1)", "Sommerfeld_factor_at_300_K": 1.0, "coefficient_at_300_K_cm³_per_s": 5.2e-09, "cross_section_cm²": {"150 K": 6.2e-16, "450 K": 7.6e-16}, "its_activation_energy_near_300_K_eV": 0.01}}, "agreement_between_methods": {"the_level_lies": {"in the gap's lower half": "HSE06, DD-r²SCAN, HISS and r²SCAN"}, "the_lower_barrier_on_the_curves_is": {"the hole's": "HSE06, DD-r²SCAN, HISS and r²SCAN"}, "the_electron's_capture_is": {"inverted": "HSE06, DD-r²SCAN, HISS and r²SCAN"}, "the_hole's_capture_is": {"not inverted": "HSE06, DD-r²SCAN, HISS and r²SCAN"}, "range_of_λ_among_the_hybrids_as_percent_of_its_mean": 8}, "atoms_in_HSE06": {"orbital_that_takes_the_carrier": "By Löwdin's projections at x = 0.5 and one k-point, which can make like atoms differ, it has 44% on O11 (mostly p) and 31% on O4 (mostly p), and 7% on the half of the atoms that is furthest from the defect.", "bonds_and_near_distances_that_change_most_Å_from_+1_to_0": ["O4–O11 2.20 → 2.59", "Zr5–O4 2.661 → 2.390", "Zr4–O4 2.535 → 2.338", "O11–Zr2 2.219 → 2.085", "Zr1–O11 2.259 → 2.140", "Zr3–O3 2.432 → 2.529", "Zr5–O14 2.115 → 2.199"], "columns": "atom | place at x = 0, in Å from the defect's middle | move to x = 1, in Å | moments at x = 0 and 1, in μB | Bader charges likewise", "nearest_atoms": ["Al1 | 1.55 -1.31 -0.02 | 0.01 0.03 0.01 | 0.01 0.01 | 2.59 2.59", "Si1 | -1.55 1.31 0.02 | 0.07 0.06 -0.13 | 0.01 0.00 | 3.29 3.28", "O1 | -2.15 0.06 -0.86 | 0.00 0.02 -0.06 | 0.02 0.01 | -1.57 -1.56", "O2 | -0.80 0.57 1.32 | 0.02 0.01 -0.10 | 0.00 0.01 | -1.54 -1.53", "O3 | -2.61 2.35 0.82 | 0.07 0.04 -0.07 | 0.00 0.00 | -1.55 -1.55", "O4 | -0.58 2.25 -0.99 | -0.03 0.01 -0.26 | 0.41 0.01 | -1.29 -1.56", "O5 | 0.83 -0.02 -1.11 | -0.02 0.00 0.00 | 0.65 0.66 | -1.02 -1.01", "O6 | 2.62 -2.51 1.00 | 0.01 0.01 0.00 | 0.00 0.00 | -1.46 -1.46", "O7 | 1.87 -0.21 1.51 | 0.00 0.02 0.00 | 0.00 0.00 | -1.44 -1.46", "O8 | 0.07 -2.17 0.87 | 0.01 0.00 -0.01 | 0.00 0.00 | -1.47 -1.47", "O9 | 2.28 -2.50 -1.47 | 0.00 0.00 0.00 | 0.00 0.00 | -1.46 -1.46", "O10 | 3.00 -0.14 -1.00 | 0.00 -0.01 0.02 | 0.27 0.26 | -1.26 -1.28", "O11 | 0.00 2.96 1.01 | 0.05 0.02 0.14 | 0.49 0.00 | -1.05 -1.35", "Zr1 | -1.67 3.87 2.24 | 0.07 -0.04 -0.01 | 0.01 0.00 | 2.75 2.75", "Zr2 | 1.04 1.45 2.25 | -0.03 0.05 0.00 | 0.01 0.00 | 2.75 2.74", "Zr3 | -4.33 1.45 2.29 | 0.01 0.00 0.00 | 0.00 0.00 | 2.74 2.74", "Zr4 | 1.03 1.35 -2.73 | -0.05 0.03 0.01 | 0.01 0.00 | 2.75 2.75", "Zr5 | -1.73 3.87 -2.76 | 0.05 -0.07 0.04 | 0.00 0.00 | 2.74 2.75", "O13 | 1.86 4.89 1.56 | 0.03 0.04 -0.02 | 0.02 0.00 | -1.35 -1.36", "O14 | -3.38 4.90 -3.60 | 0.00 -0.01 0.00 | 0.00 0.00 | -1.35 -1.36"]}, "curves_in_HSE06": {"columns": "x | Q in u½Å | the cell's energy in eV above its own minimum, of Al_Hf–Si_Hf(+1) | of Al_Hf–Si_Hf(0). Brackets mark a point that the curve leaves out, as one charge's electrons are changing their state there or before it, and a dash one that wasn't obtained.", "points": ["-1.41 | -4.25 | 2.630 | –", "-1.08 | -3.26 | 1.433 | –", "-0.74 | -2.24 | 0.629 | –", "-0.39 | -1.19 | 0.164 | (2.469)", "0.00 | 0.00 | 0.000 | 1.310", "0.25 | 0.75 | 0.058 | 0.735", "0.50 | 1.51 | 0.218 | 0.327", "0.75 | 2.26 | 0.454 | 0.082", "1.00 | 3.02 | (0.694) | 0.000", "1.33 | 4.01 | (0.846) | 0.143", "1.67 | 5.03 | – | 0.608", "2.01 | 6.05 | – | 1.412", "2.35 | 7.09 | – | 2.616"]}, "host_crystal": {"primitive_cell_Å": ["0.0000 5.0511 0.0000", "-0.0077 0.0000 5.0781", "5.2654 0.0000 -0.0080"], "supercell_matrix": [[-2, 1, -1], [1, -2, -1], [-1, -2, 1]], "nearest_image_Å": 12.5, "means_over_directions_in_r²SCAN": {"optical_permittivity": 4.88, "static_permittivity": 23.6, "mean_longitudinal_optical_phonon_meV": 83}, "masses_of_one_band_and_valley_in_HSE06": {"electron": {"density_of_states": 1.8, "harmonic_mean": 1.8}, "hole": {"density_of_states": 2.5, "harmonic_mean": 1.7}}}, "notes_on_the_results": {"notes_with_values_in_HSE06_unless_they_name_another_method": ["This Al_Hf–Si_Hf(+1) lies 0.13 eV above the lowest that was found at that charge, and so is metastable. The level between the two charges' lowest states is at 0.77 eV from the valence band's edge.", "The search for starts, in HSE06 or r²SCAN, met a state well under its own lowest Al_Hf–Si_Hf(+1), at this charge or another, in which the host had rearranged further or another defect had formed. That state wasn't taken as a start.", "The search for starts, in HSE06 or r²SCAN, met a state well under its own lowest Al_Hf–Si_Hf(0), at this charge or another, in which the host had rearranged further or another defect had formed. That state wasn't taken as a start.", "With no defect, this host traps two holes in HSE06 as an O–O bond, and this level is little deeper than that, if at all. "]}, "run_times": ["HSE06 relaxation and search for lower electronic states in our DFT code, 4 runs (144 atoms): 39 to 63 s each on one H100.", "HSE06 in our DFT code: both charges' relaxations, the points of both curves, and the searches for lower electronic states (144 atoms): 256 s on one H100.", "HSE06 relaxation of the perfect supercell, and band edges in the primitive cell, in our DFT code (144 atoms): 24 s on one H200.", "HSE06 electron–phonon couplings with the band edges in our DFT code (144 atoms): 117 s on one H100.", "DD-r²SCAN in our DFT code: both charges' relaxations, the points of both curves, and the searches for lower electronic states (144 atoms): 413 s on one H100.", "DD-r²SCAN relaxation of the perfect supercell, and band edges in the primitive cell, in our DFT code (144 atoms): 24 s on one H200.", "HISS in our DFT code: both charges' relaxations, the points of both curves, and the searches for lower electronic states (144 atoms): 351 s on one H100.", "HISS relaxation of the perfect supercell, and band edges in the primitive cell, in our DFT code (144 atoms): 34 s on one H200.", "r²SCAN in our DFT code: both charges' relaxations, the points of both curves, and the searches for lower electronic states (144 atoms): 1,064 s on 32 vCPUs (Intel Xeon 6975P-C).", "r²SCAN relaxation of the perfect supercell, and band edges in the primitive cell, in our DFT code (144 atoms): 17 s on 32 vCPUs (AMD EPYC)."]}